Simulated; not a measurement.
{"formula": "(H3O)LiSO4", "space_group": "Pna2_1", "property": "effective masses", "method": {"name": "r²SCAN without spin–orbit coupling or phonons, as the bare bands' conductivity masses, averaged over each edge's carriers at 300 K", "program": "The DFT code and BoltzTraP2 26.3.1", "known_error": "We have no test on bands as narrow as its holes', whose masses depend strongly on the functional, and whose real carriers often hop as small polarons, while in our tests the electrons' masses of 12 semiconductors were 8% off HSE06's."}, "notes": ["A carrier's mass is the harmonic mean over directions.", "The distance to the next band is the least at one k-point, among the states within 0.1 eV of the edge.", "Values are capped at 50 mₑ. A heavier mass is only rough, and the interpolation's noise can make it far too light.", "The remaining notes are on the crystal's structure and ground state.", "The gap in r²SCAN is typically 20 to 30% too narrow, by our tests."], "structure": {"cell": {"a": 8.425, "b": 8.345, "c": 5.622}, "sites": [["Li", "4a", 0.1989, 0.0825, 0], ["H", "4a", 0.01, 0.1793, 0.4846], ["H", "4a", 0.0926, 0.6471, 0.923], ["H", "4a", 0.1003, 0.3388, 0.3594], ["S", "4a", 0.1891, 0.9361, 0.5024], ["O", "4a", 0.0133, 0.2995, 0.4678], ["O", "4a", 0.0221, 0.9887, 0.5301], ["O", "4a", 0.1984, 0.7753, 0.4032], ["O", "4a", 0.2319, 0.554, 0.8396], ["O", "4a", 0.2322, 0.4427, 0.2392]], "relaxed_in": "r²SCAN", "starting_structure": "a calculated one from the Materials Cloud three-dimensional crystals database, as copied in the data set Massive Atomic Diversity"}, "values": {"electron_mass_mₑ": 0.59, "electron_masses_by_direction_mₑ": {"along b": 0.58, "along a": 0.59, "along c": 0.61}, "electron_density_of_states_mass_mₑ": 0.59, "effective_density_of_conduction_states_at_300_K_per_cm3": 1.1e+19, "conduction_bottom_at": "Γ", "distance_to_the_next_conduction_band_eV": 1.69, "hole_mass_mₑ": 10, "hole_masses_by_direction_mₑ": {"along c": 3.8, "along b": "over 50", "along a": "over 50"}, "hole_density_of_states_mass_mₑ": 11, "effective_density_of_valence_states_at_300_K_per_cm3": 8.6e+20, "valence_top_at": "Γ", "distance_to_the_next_valence_band_eV": 0.0}, "ground_state": {"method": "r²SCAN", "program": "dft", "energy_above_hull_meV_per_atom": 10, "magnetic_order": "none"}, "notes_on_the_results": {"notes": ["Holes, whose edge lies at Γ: 3.75 mₑ along c, 67 along b and 69 along a, with a harmonic mean of 10.1. Their density-of-states mass, with all bands and valleys, is 10.5 mₑ. At the edge's own wavevector, the next band lies 0.05 eV lower. Among the states within 0.1 eV of the edge, that vertical distance falls to zero."]}, "run_times": {"this_property": ["r²SCAN single point with band energies, 5 runs (40 atoms, 24 k-points): from 18 s (bands at 35 k-points) to 68 s (bands at 320 k-points) on 16 vCPUs (AMD EPYC), summing to 3.1 min.", "BoltzTraP2, band interpolation and Boltzmann transport (40 atoms, 13 bands, 200 irreducible k-points): 6 s on 4 vCPUs (Intel Xeon).", "Together these used 51 vCPU-minutes."]}}